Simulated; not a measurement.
{"formula": "CsH2PO4", "space_group": "P2_1/m", "property": "the elastic constants, and the bulk, shear and Young's moduli", "method": {"name": "small strains, starting from the crystal as relaxed in PBE", "program": "our DFT code", "run_in": "PBE", "as_run": ["Our DFT code strained the relaxed crystal, in PBE."], "in_general": "The cell is strained slightly along each independent direction, its atoms are relaxed, and the elastic constants are read from the stresses, in the ground state's own method and magnetic order. The moduli are Hill's means for a dense polycrystal at 0 K. They say how a perfect crystal gives at first, and nothing of when it yields or breaks. Our DFT code, VASP or ABINIT gives the forces and stresses, and our own scripts fit the constants to them. Outside our DFT code they also relax the atoms, and they correct VASP's stress for its cutoff.", "caveats": ["In the real crystal, the H of each of the shortest hydrogen bonds lies in one of two places at random. Here it lies midway between them."]}, "notes": ["Our DFT code strained the relaxed crystal, in PBE."], "caution": "Some of these results are doubtful; see the notes after them.", "values": {"bulk_modulus_in_GPa": null, "shear_modulus_in_GPa": null, "Young's_modulus_in_GPa": null}, "structure": {"cell": {"a": 4.976, "b": 6.465, "c": 8.166, "beta": 109.57}, "sites": [["Cs", "2e", 0.45, 0.25, 0.731], ["H", "2a", 0, 0, 0], ["H", "2e", 0.6802, 0.25, 0.3404], ["P", "2e", 0.0352, 0.25, 0.2285], ["O", "2e", 0.3557, 0.25, 0.3196], ["O", "2e", 0.8963, 0.25, 0.379], ["O", "4f", 0.0792, 0.5514, 0.8816]], "relaxed_in": "PBE", "starting_structure": "a calculated one from the Materials Project"}, "notes_on_the_results": {"notes": ["Stiffness: a strain of about 1% moves atoms by up to 0.23 Å, too far for the stresses to be taken as linear in it, so there are no reliable elastic constants. The crystal is very soft along that motion, or unstable. Atoms of the site O3 move furthest, one of them roughly along [1−11], under the strain ε₂ = +1%, ε₄ = −1.5% (x along a and y in the plane of a and b).", "A linear fit to the stresses all the same gives, in GPa, C₁₁ = 76.3, C₁₂ = 9.6, C₁₃ = 9.6, C₂₂ = 21.8, C₂₃ = 11.8, C₃₃ = 28.2, C₄₄ = 5.4, C₅₅ = 4.4, C₆₆ = 4.0, C₁₅ = 2.3, C₂₅ = −1.9, C₃₅ = 1.0, C₄₆ = −4.5 (atoms relaxed under strains of about 1%, x along a and y in the plane of a and b). Hill's mean of those gives a bulk modulus of 19.0 GPa and a shear modulus of 4.7 GPa. These numbers may be far off, and don't count as results."]}, "run_times": {"this_calculation": ["Our DFT code, PBE relaxation in a fixed cell for the elastic constants, 8 runs (16 atoms, 72 k-points): from 9 s (7 steps) to 18 s (9 steps) on 16 vCPUs, summing to 1.7 min."]}}